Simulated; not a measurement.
{"formula": "DyPS4", "space_group": "I4_1/acd", "property": "refractive index and optical absorption", "method": {"name": "r²SCAN by independent particles, moved to HSE06's gap, without excitons, local fields, phonons or spin–orbit coupling", "program": "our DFT code", "known_error": "We have no test with 4f electrons held in the core, and in our tests on 54 other crystals with direct gaps over 1.2 eV, it missed the refractive index measured below the gap by 3% on average."}, "notes": ["The 4f electrons of Dy are held in the core, so every transition from or to them is missing, and the real crystal can absorb light below these onsets.", "The onsets share the error of HSE06's gap. In our tests on six semiconductors with 4f electrons in the core, HSE06's gap was narrower than the measured one, mostly an edge of absorption, by 0.35 eV on average and by up to 0.6.", "Coordinates of k are in the reciprocal axes of the conventional cell.", "The remaining notes are on the crystal's structure and ground state.", "Dy is calculated as trivalent, with its 4f electrons held in the core, so their moment and levels are left out. Its PAW file is pslibrary's, regenerated with an added f projector that was set by agreement with VASP.", "The gap in r²SCAN is usually too narrow, but the 4f levels that are left out, above all Pr's and Tb's, can really lie inside a wide gap, and make the real one narrower still."], "values": {"refractive_index_at_long_wavelengths": 2.36, "electronic_permittivity": 5.58, "refractive_index_at_589_nm": 2.47, "refractive_index_at_589_nm_by_polarisation": {"across c": 2.45, "along c": 2.51}, "birefringence_at_long_wavelengths": 0.05, "birefringence_at_589_nm": 0.057, "abbe_number": 17, "onset_of_direct_absorption_at_1_per_μm_eV": 3.27, "onset_above_band_gap_eV": 0.06, "onset_of_direct_absorption_at_10_per_μm_eV": 4.14, "direct_absorption_at_589_nm_per_μm": 0, "efficiency_of_an_ideal_solar_cell_0.5_μm_thick_by_direct_absorption_percent": 2.2}, "structure": {"origin_choice": 2, "cell": {"a": 10.723, "c": 19.05}, "sites": [["Dy", "8a", 0, 0.25, 0.375], ["Dy", "8b", 0, 0.25, 0.125], ["P", "16e", 0.0376, 0, 0.25], ["S", "32g", 0.0661, 0.0042, 0.8394], ["S", "32g", 0.0878, 0.1134, 0.0033]], "relaxed_in": "r²SCAN", "starting_structure": "a measured one from the Crystallography Open Database"}, "ground_state": {"method": "r²SCAN", "program": "our DFT code", "energy_above_hull_meV_per_atom": 0, "magnetic_order_without_4f_moments": "none"}, "notes_on_the_results": {"notes": ["Every transition is moved up by 0.64 eV, which makes the least direct gap 3.24 eV, as in HSE06. The band gap in HSE06 is 3.21 eV, and without phonons nothing is absorbed between the two.", "The transition across r²SCAN's least direct gap, at a point near k = (0.2, 0, 1), is weak: its Kane energy 2|p|²/m is 0.21 eV, as a mean over polarisations (0.00 across c and 0.61 along c). That is summed over the 2 transitions within about 0.03 eV of the lowest. The first transition at that point whose mean Kane energy is 1 eV or more lies 1.50 eV higher.", "Some polarisation reaches 1 per μm at 3.24 eV, and at 3.45 eV all of them do, a spread of 0.21 eV. By axis, it is first reached at 3.45 eV across c and 3.24 eV along c.", "Up to 10 eV, the mean ε₂, smoothed by 0.1 eV, has peaks of 8.1 at 5.4 eV and 7.6 at 7.9 eV."]}, "run_times": {"this_property": ["Our DFT code, HSE06 single point with band energies (48 atoms, 2×2×2 k-mesh, bands at 3 k-points): 5.0 min on 32 vCPUs (AMD EPYC).", "Our DFT code, r²SCAN single point with independent-particle optics (48 atoms, 16 k-points, 402 bands, k·p interpolation between the k-points): 2.8 min on 4 vCPUs (AMD EPYC).", "Our DFT code, r²SCAN single point with independent-particle optics (48 atoms, 16 k-points, 1 k-point for the optics, 131 empty bands): 29 s on 16 vCPUs (AMD EPYC).", "Together these used 3.0 vCPU-hours."]}}